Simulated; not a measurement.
{"formula": "Ag2HgSiTeS3", "space_group": "Cm", "property": "effective masses", "method": {"name": "r²SCAN+rVV10 without spin–orbit coupling or phonons, as the bare bands' conductivity masses, averaged over each edge's carriers at 300 K", "program": "The DFT code and BoltzTraP2 26.3.1"}, "notes": ["A carrier's mass is the harmonic mean over directions.", "The distance to the next band is the least at one k-point, among the states within 0.1 eV of the edge.", "Coordinates of k are in the reciprocal axes of the conventional cell.", "The remaining notes are on the crystal's structure and ground state.", "r²SCAN+rVV10 puts Cu's and Ag's filled d levels too high, so such a compound's gap is typically 0.6 to 1.1 eV too narrow, and can close."], "caution": "Some of these results are doubtful; see the notes after them.", "values": {"electron_mass_mₑ": 0.21, "electron_masses_by_direction_mₑ": {"at 12° from a": 0.19, "along b": 0.2, "at 12° from the normal to the ab plane": 0.24}, "electron_density_of_states_mass_mₑ": 0.2, "effective_density_of_conduction_states_at_300_K_per_cm3": 2.2e+18, "conduction_bottom_at": "Γ", "distance_to_the_next_conduction_band_eV": 1.51, "hole_mass_mₑ": 0.8, "hole_masses_by_direction_mₑ": {"along b": 0.4, "at 23° from the normal to the ab plane": 1.2, "at 23° from a": 2.2}, "hole_density_of_states_mass_mₑ": 1.6, "effective_density_of_valence_states_at_300_K_per_cm3": 4.9e+19, "valence_top_at": "near k = (0.76, 0, −0.19)", "distance_to_the_next_valence_band_eV": 0.66}, "structure": {"cell": {"a": 8.231, "b": 7.89, "c": 7.065, "beta": 124.13}, "sites": [["Ag", "4b", 0, 0.2003, 0], ["Hg", "2a", 0.4474, 0, 0.4881], ["Si", "2a", 0.9356, 0, 0.4558], ["Te", "2a", 0.3026, 0, 0.7521], ["S", "2a", 0.8252, 0, 0.6646], ["S", "4b", 0.3562, 0.2822, 0.2413]], "relaxed_in": "r²SCAN+rVV10", "starting_structure": "a calculated one from the Open Quantum Materials Database"}, "ground_state": {"method": "r²SCAN+rVV10", "program": "dft", "energy_above_hull_meV_per_atom": 68, "magnetic_order": "none"}, "notes_on_the_results": {"notes": ["The gap of these bands, 0.53 eV, is well under HSE06's with spin–orbit coupling, 1.09, so a light band's mass is probably too light."], "on_the_method": {"known_error": "These bands' gap is far from HSE06's, which our tests don't cover, and a light band's mass can then be off by a factor of two or more."}}, "run_times": {"this_property": ["r²SCAN+rVV10 single point with band energies, 5 runs (8 atoms, 128 k-points): from 11 s (bands at 89 k-points) to 24 s (bands at 320 k-points) on 16 vCPUs (AMD EPYC), summing to 79 s.", "r²SCAN+rVV10 single point with band energies (8 atoms, 128 k-points, bands at 1 k-point): 10 s on 4 vCPUs (AMD EPYC).", "BoltzTraP2, band interpolation and Boltzmann transport (8 atoms, 2 bands, 587 irreducible k-points): 6 s on 4 vCPUs (AMD EPYC).", "Together these used 22 vCPU-minutes."]}}